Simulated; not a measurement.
{"material": "Zn0.67Mg0.33O with La on 4.17% of the cation sites and compensating vacancies on 2.08% of the cation sites, stress-free", "series": ["Zn0.67Mg0.33O with 2 X on cation sites and 1 cation vacancy, in a cell of 48 formula units, stress-free: the element X changes", "Zn0.67Mg0.33O with 2n La on cation sites and n cation vacancies, in a cell of 48 formula units, stress-free: the number n changes"], "method": "Plane-wave PAW DFT in our DFT code, with static nuclei, in a neutral periodic cell of 48 formula units, Zn29Mg16La2O48. Structures were searched with the learned potential PET-MAD, which also proposed the steps, and relaxed on r²SCAN+rVV10's forces at the k-point (¼, ¼, ¼). Values in r²SCAN, PBEsol and LDA are each relaxed again in that functional, on its own lattice, and HSE06's are single points on the r²SCAN+rVV10 structures. Energies, gaps and charges are taken on four k-points that include Γ, after a search for lower electronic states, which also tries spin in the main method, and in the others if the gap is narrow. A gap is between the last filled and the first empty level there, a defect's included. The smooth cutoff is centred at 570 eV, or 510 eV in HSE06. The cell's size and c/a are free, and it keeps its hexagonal shape. The cations are in one fixed quasi-random arrangement. Coordinations are Hoppe's effective ones, with their weighted bond lengths. The dopants' and vacancies' sites aren't searched again in the reversed state, so it can differ in energy. Uniform reversal is a climbing elastic band on which the columns of atoms along c are held in step. The atoms are otherwise free. A barrier is its top over the starting state. That top wasn't tested for a second unstable direction, so a lower way may lie beside it. The polarisation is half the charge that a reversal moves along c, by Berry phases. Those phases, and the images' and the reversed state's energies, are at (¼, ¼, ¼). The steepest slope is the field along c at which the band's own path would run downhill throughout. Nothing is relaxed in a field, so it only estimates the intrinsic coercive field. Real films switch by nuclei and moving walls, at lower fields. The free path holds no atoms, and its barrier depends on the cell's size. It was searched with PET-MAD, on which its way between the saddles rests. The other methods have only the saddle that is highest in the main one.", "known_errors": ["The checks against measurements give mean differences, for r²SCAN+rVV10 unless another method is named. Our marks were set beforehand. A value's is in brackets, and changes between compositions or stresses have to be within 50% of their size, with 80% going the right way.", "The polarisation, against the remanent one of AlScN, AlBN, AlYN, AlGdN, GaScN and ZnMgO films: 7% off on 15 values (mark 10%); the changes are 37% off; 6 of 6 go the right way. This met our marks.", "The steepest slope of a uniform reversal's energy against its polarisation, in stress-free cells, against alloy films' coercive fields: 4.0 times as large on 9 values (mark 50%). This missed our marks. In clamped AlScN it's 6 times. Films switch by nuclei and moving walls.", "That slope's relative changes, against those of coercive fields: the changes are 39% off; 12 of 14 go the right way. This met our marks.", "Barriers have no measured values. Other dopants weren't checked, nor the effects of vacancies.", "VASP's r²SCAN+rVV10 differs by 1% on 6 barriers (of 228 meV per formula unit on average).", "In undoped crystals, on 24 barriers (of 409 meV per formula unit on average), the differences from the RPA are 3% for r²SCAN+rVV10, 4% for r²SCAN, 8% for PBEsol, 4% for LDA and 2% for HSE06.", "The free path is searched twice, the second time harder, and the lower sound one is kept. ", "Our DFT code warns that the Berry phases' mesh is coarse, but 2×2×4 k-points changed 7 polarisations by 0.2% at most.", "Another quasi-random arrangement of the dopants changed 12 uniform barriers by 4% on average, and 19 meV per formula unit at most."], "starting_state": {"r²SCAN+rVV10": {"a_A": 3.282, "c_A": 5.12, "c_over_a": 1.56, "mean_u": 0.3951, "least_and_most_buckling_of_a_column_A": [0.02, 0.6], "volume_per_cation_site_A3": 23.87, "by_element": {"Zn": {"coordination": 4.0, "bond_A": 1.973, "bader_charge_e": 1.27}, "Mg": {"coordination": 4.0, "bond_A": 1.97, "bader_charge_e": 1.74}, "La": {"coordination": 4.2, "bond_A": 2.306, "bader_charge_e": 2.07}, "O": {"coordination": 3.8, "bond_A": 1.976, "bader_charge_e": -1.43}}}, "gap_eV": {"r²SCAN+rVV10": 2.12, "HSE06": 3.32}}, "uniform_reversal": {"by the layered hexagonal structure": {"motion": "Each buckled layer flattens, and buckles the other way.", "barrier_meV_per_formula_unit": {"r²SCAN+rVV10": 40.2, "r²SCAN": 47.9, "PBEsol": 46.0, "LDA": 43.1, "HSE06": 54.8}, "polarisation_uC_per_cm2": {"r²SCAN+rVV10": 73.6, "r²SCAN": 73.5, "PBEsol": 73.7, "LDA": 75.7}, "steepest_slope_as_a_field_there_and_back_MV_per_cm": {"r²SCAN+rVV10": [9.3, 9.8], "r²SCAN": [10.6, 10.6], "PBEsol": [10.0, 9.7], "LDA": [9.8, 9.9]}, "reversed_state's_energy_meV_per_formula_unit": {"r²SCAN+rVV10": 0.7, "r²SCAN": 1.0, "PBEsol": 0.8, "LDA": 0.0}, "r²SCAN+rVV10": {"anions'_mean_travel_against_the_cations_A": 1.091, "effective_charge_of_an_anion_over_that_travel_e": -2.01, "images": {"charge_switched_uC_per_cm2": [0.0, 5.1, 12.1, 21.4, 34.1, 49.1, 75.0, 98.6, 114.7, 126.9, 135.8, 142.4, 147.2], "energy_meV_per_formula_unit": [0.0, 3.8, 13.3, 25.3, 35.9, 40.2, 36.7, 40.3, 35.8, 25.4, 13.5, 4.1, 0.7], "largest_force_left_eV_per_A": 0.08}}, "top": {"r²SCAN+rVV10": {"a_A": 3.435, "c_A": 4.518, "c_over_a": 1.315, "mean_u": 0.5331, "least_and_most_buckling_of_a_column_A": [-0.17, -0.02], "volume_per_cation_site_A3": 23.09, "by_element": {"Zn": {"coordination": 4.1, "bond_A": 2.005, "bader_charge_e": 1.29}, "Mg": {"coordination": 4.5, "bond_A": 2.016, "bader_charge_e": 1.74}, "La": {"coordination": 4.6, "bond_A": 2.297, "bader_charge_e": 2.05}, "O": {"coordination": 4.1, "bond_A": 2.015, "bader_charge_e": -1.45}}}, "gap_eV": {"r²SCAN+rVV10": 2.15, "HSE06": 3.39}}}}, "lowest_free_path_found": {"search": "PET-MAD relaxed 10 paths, towards 1 reversed state. The one that was kept, by its r²SCAN+rVV10 top, began as the route by the layered hexagonal structure, taken as a moving front. It has 2 high summits in PET-MAD, of which r²SCAN+rVV10 refined 1.", "barrier_meV_per_formula_unit": {"r²SCAN+rVV10": 37.9, "r²SCAN": 45.2, "PBEsol": 43.2, "LDA": 40.3, "HSE06": 51.8}, "r²SCAN+rVV10": {"barrier_eV_per_cell": 1.82, "barrier_over_the_lowest_uniform_one": 0.94, "columns_at_the_top": {"under a fifth of the way": 0, "on their way": 24, "over four fifths of the way": 0}}, "top": {"r²SCAN+rVV10": {"a_A": 3.43, "c_A": 4.541, "c_over_a": 1.324, "mean_u": 0.5312, "least_and_most_buckling_of_a_column_A": [-0.23, 0.15], "volume_per_cation_site_A3": 23.14, "by_element": {"Zn": {"coordination": 4.1, "bond_A": 2.001, "bader_charge_e": 1.29}, "Mg": {"coordination": 4.5, "bond_A": 2.015, "bader_charge_e": 1.74}, "La": {"coordination": 4.7, "bond_A": 2.307, "bader_charge_e": 2.06}, "O": {"coordination": 4.1, "bond_A": 2.012, "bader_charge_e": -1.45}}}, "gap_eV": {"r²SCAN+rVV10": 2.18, "HSE06": 3.42}}}, "changes": {"from": "ZnO with Mg on 33.3% of the cation sites, stress-free", "the barrier to uniform reversal by the layered hexagonal structure, in meV per formula unit": {"r²SCAN+rVV10": -11.0, "r²SCAN": -11.9, "PBEsol": -13.3, "LDA": -13.3, "HSE06": -15.2, "methods_agree_on_the_sign": "yes"}, "the barrier on the lowest free path found, in meV per formula unit": {"r²SCAN+rVV10": -13.2, "r²SCAN": -14.6, "PBEsol": -16.1, "LDA": -16.0, "HSE06": -18.2, "methods_agree_on_the_sign": "yes", "note": "The two paths differ in kind, as only one has its rows in step at its top."}, "the polarisation that reverses by the layered hexagonal structure, in μC/cm²": {"r²SCAN+rVV10": -8.9, "r²SCAN": -8.7, "PBEsol": -8.9, "LDA": -9.2, "methods_agree_on_the_sign": "yes"}}, "r²SCAN+rVV10_structure_at_the_top_by_the_layered_hexagonal_structure": {"cell_A": [[10.306, 0.0, 0.0], [0.0, 11.9, 0.0], [0.0, 0.0, 9.037]], "fractional_positions": {"Zn": "0.0011 0.9974 0.9652; 0.1670 0.2509 0.9610; 0.0030 0.1615 0.2084; 0.9993 0.9990 0.4679; 0.1670 0.2448 0.4657; 0.0019 0.1609 0.7159; 0.1739 0.4176 0.6917; 0.1691 0.9202 0.2195; 0.0048 0.6750 0.7203; 0.1696 0.9234 0.7168; 0.3331 0.1667 0.2046; 0.4934 0.4224 0.2016; 0.4952 0.2540 0.4578; 0.3306 0.4989 0.9571; 0.5011 0.7498 0.9634; 0.4963 0.9132 0.2129; 0.4966 0.7508 0.4674; 0.4987 0.9167 0.7169; 0.8295 0.2411 0.9653; 0.6579 0.1639 0.2087; 0.6598 0.9988 0.4586; 0.8270 0.2326 0.4444; 0.6576 0.1615 0.7123; 0.6686 0.5036 0.9675; 0.8314 0.9222 0.2121; 0.6544 0.4982 0.4444; 0.8216 0.7628 0.4765; 0.6644 0.6710 0.7117; 0.8297 0.9199 0.7219", "Mg": "0.1723 0.4045 0.2351; 0.0130 0.4925 0.9774; 0.1664 0.7536 0.9620; 0.1768 0.7633 0.4865; 0.3327 0.9995 0.9650; 0.5000 0.2521 0.9655; 0.3367 0.0058 0.4656; 0.3344 0.1705 0.7215; 0.5011 0.4171 0.7202; 0.3380 0.6666 0.2131; 0.3357 0.5012 0.4712; 0.3361 0.6663 0.7211; 0.6638 0.9984 0.9697; 0.8265 0.4015 0.2065; 0.8325 0.7519 0.9673; 0.6580 0.6693 0.2161", "La": "0.9975 0.6472 0.2575; 0.8544 0.4203 0.6829", "O": "0.9993 0.9964 0.2358; 0.1678 0.2381 0.2341; 0.9965 0.1655 0.4828; 0.1776 0.4088 0.4675; 0.0002 0.9961 0.7322; 0.1625 0.2525 0.7292; 0.0025 0.1641 0.9764; 0.1805 0.4100 0.9970; 0.9994 0.4676 0.1995; 0.1829 0.7567 0.2460; 0.9974 0.7002 0.5031; 0.1707 0.9271 0.4840; 0.0334 0.5145 0.7592; 0.1750 0.7576 0.7348; 0.0012 0.6696 0.9891; 0.1675 0.9178 0.9874; 0.3363 0.0036 0.2325; 0.4956 0.2551 0.2185; 0.3368 0.1682 0.4930; 0.4989 0.4155 0.4896; 0.3352 0.0027 0.7341; 0.5016 0.2521 0.7398; 0.3339 0.1657 0.9690; 0.4999 0.4198 0.9682; 0.3336 0.5038 0.2415; 0.4965 0.7508 0.2353; 0.3333 0.6680 0.4911; 0.4978 0.9162 0.4828; 0.3365 0.5011 0.7208; 0.5006 0.7512 0.7311; 0.3319 0.6661 0.9790; 0.4965 0.9145 0.9821; 0.6615 0.9984 0.2222; 0.8308 0.2344 0.2163; 0.6562 0.1630 0.4752; 0.8067 0.3990 0.4437; 0.6625 0.9979 0.7420; 0.8300 0.2310 0.7318; 0.6608 0.1640 0.9814; 0.8319 0.4114 0.9796; 0.6636 0.5013 0.2159; 0.8157 0.7596 0.2332; 0.6661 0.6646 0.4725; 0.8269 0.9254 0.4884; 0.6603 0.5093 0.7317; 0.8293 0.7512 0.7426; 0.6662 0.6696 0.9905; 0.8335 0.9185 0.9808"}}, "run_times": ["one route's r²SCAN+rVV10 relaxations and elastic bands in our DFT code, with starts and steps from PET-MAD (95 atoms): 678 s on 8 vCPUs (AMD EPYC 9755).", "a search for paths with PET-MAD, and its r²SCAN+rVV10 saddles in our DFT code, 2 runs (95 atoms): 1,829 to 5,362 s each on 16 vCPUs (Intel Xeon 6975P-C).", "r²SCAN+rVV10 single points in our DFT code, with a search for lower electronic states and Bader charges (95 atoms): 759 s on 8 vCPUs (AMD EPYC 9755).", "the phases, bands and saddle relaxed again in r²SCAN, in our DFT code, with steps from PET-MAD (95 atoms): 791 s on 8 vCPUs (AMD EPYC 9755).", "r²SCAN single points in our DFT code, with a search for lower electronic states (95 atoms): 137 s on 8 vCPUs (AMD EPYC 9755).", "the phases, bands and saddle relaxed again in PBEsol, in our DFT code, with steps from PET-MAD (95 atoms): 757 s on 8 vCPUs (AMD EPYC 9755).", "PBEsol single points in our DFT code, with a search for lower electronic states (95 atoms): 117 s on 8 vCPUs (AMD EPYC 9755).", "the phases, bands and saddle relaxed again in LDA, in our DFT code, with steps from PET-MAD (95 atoms): 643 s on 8 vCPUs (AMD EPYC 9755).", "LDA single points in our DFT code, with a search for lower electronic states (95 atoms): 87 s on 8 vCPUs (AMD EPYC 9755).", "HSE06 single points in our DFT code, with a search for lower electronic states (95 atoms): 43 s on one H100.", "r²SCAN+rVV10 single points in our DFT code, with a search for lower electronic states and Berry phases (95 atoms): 189 s on 8 vCPUs (AMD EPYC 9755).", "r²SCAN single points in our DFT code, with a search for lower electronic states and Berry phases (95 atoms): 277 s on 8 vCPUs (AMD EPYC 9755).", "PBEsol single points in our DFT code, with a search for lower electronic states and Berry phases (95 atoms): 204 s on 8 vCPUs (AMD EPYC 9755).", "LDA single points in our DFT code, with a search for lower electronic states and Berry phases (95 atoms): 193 s on 8 vCPUs (AMD EPYC 9755)."]}